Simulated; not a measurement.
{"formula": "CaV4O10", "space_group": "Pmm2", "property": "band gap", "method": {"name": "HSE06, without phonons or spin–orbit coupling", "program": "dft", "known_error": "In our tests on seven magnetic oxides of Ti or V, HSE06's gap was 0.9 to 2.2 eV wider than the measured one."}, "notes": ["Whether the gap is direct is judged in the zone of the magnetic cell, which is twice as large as the crystal's primitive cell and folds its bands.", "HSE06 can hold up moments and open a false gap in a compound that is really a metal, as many with one d electron or a mixed valence are.", "The remaining notes are on the crystal's structure and ground state.", "r²SCAN+U can choose the wrong magnetic order, or give one to a crystal that really has none.", "A U can give moments to a compound with one d electron that really has none, as it does the metal SrVO₃, and VO₂, whose ions really pair."], "caution": "The crystal's structure or ground state is in some doubt; see the notes after the results.", "values": {"band_gap_eV": 1.65, "gap_type": "indirect", "least_direct_gap_eV": 1.69, "sizes_of_the_largest_moments_within_atomic_spheres_μB": {"V": 0.7}}, "structure": {"cell": {"a": 3.578, "b": 11.288, "c": 4.812}, "sites": [["Ca", "1a", 0, 0, 0], ["V", "2g", 0, 0.3491, 0.2212], ["V", "2h", 0.5, 0.1553, 0.4619], ["O", "1b", 0, 0.5, 0.3264], ["O", "1c", 0.5, 0, 0.3101], ["O", "2g", 0, 0.1768, 0.3202], ["O", "2g", 0, 0.3501, 0.8943], ["O", "2h", 0.5, 0.1276, 0.7979], ["O", "2h", 0.5, 0.3217, 0.3336]], "relaxed_in": "r²SCAN+U (U = 1 eV on V)", "starting_structure": "a calculated one from the Alexandria database"}, "ground_state": {"method": "r²SCAN+U", "program": "dft", "energy_above_hull_meV_per_atom": 37, "band_gap_eV": 0.32, "magnetic_order": "antiferromagnetic"}, "notes_on_the_results": {"notes": ["The remaining notes are on the crystal's structure and ground state.", "Learned potentials relaxed some other structures of this formula and put them higher, and DFT didn't calculate them, so one may still be lower."]}, "run_times": {"this_property": ["HSE06 single point with band energies (30 atoms, 25 k-points, bands at 2 k-points, spin-polarised): 6.3 min on 16 vCPUs (Intel Xeon)."]}}